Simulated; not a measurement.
{"formula": "Sc3ZrNi2", "space_group": "Pmc2_1", "property": "plasma frequency and Fermi velocity", "method": {"name": "r²SCAN", "program": "The DFT code and BoltzTraP2 26.3.1", "known_error": "In our tests on 28 metals, its plasma frequencies missed the measured ones by 13% in the median and were mostly too high, most of all in the magnets Fe and FeSn, at 1.7 and 2.6 times the measured."}, "notes": ["BoltzTraP2 interpolated the bands from 420 irreducible k-points. The sums over the Fermi surface are at 300 K, without spin–orbit coupling. The plasma frequency is Drude's, unscreened. All electrons are taken to have one mean free path λ, which isn't calculated. Correlations that make electrons heavier are left out."], "structure": {"cell": {"a": 4.487, "b": 7.949, "c": 6.263}, "sites": [["Sc", "2a", 0, 0.0802, 0], ["Sc", "2a", 0, 0.3314, 0.3728], ["Sc", "2b", 0.5, 0.1614, 0.6588], ["Zr", "2b", 0.5, 0.4213, 0.028], ["Ni", "2a", 0, 0.3462, 0.7834], ["Ni", "2b", 0.5, 0.1621, 0.251]], "relaxed_in": "r²SCAN", "starting_structure": "a calculated one from the Alexandria database"}, "values": {"plasma_frequency_eV": 2.39, "rms_fermi_velocity_1e5_m_per_s": 2.05, "resistivity_times_mean_free_path_1e-16_ohm_m2": 19.1, "lowest_plasma_frequency_eV": 2.13, "highest_plasma_frequency_eV": 2.8, "resistivity_times_mean_free_path_along_best_axis_1e-16_ohm_m2": 13.6, "resistivity_times_mean_free_path_along_worst_axis_1e-16_ohm_m2": 24.5}, "ground_state": {"method": "r²SCAN", "program": "dft", "energy_above_hull_meV_per_atom": 20, "magnetic_order": "none"}, "notes_on_the_results": {"notes": ["The plasma frequency is 2.80 eV along a, 2.20 along b and 2.13 along c, with a root mean square of 2.39. On their own k-mesh, these sums have 0.97 states per eV and atom at the Fermi level.", "The resistivity times λ is 13.6 × 10⁻¹⁶ Ω m² along a, 23.7 along b and 24.5 along c, with a harmonic mean of 19.1."]}, "run_times": {"this_property": ["r²SCAN single point with band energies, 5 runs (12 atoms, 200 k-points): from 17 s (bands at 75 k-points) to 44 s (bands at 168 k-points) on 16 vCPUs (AMD EPYC), summing to 2.9 min.", "BoltzTraP2, band interpolation and Boltzmann transport, 3 runs (12 atoms): from 3 s (8 bands, 75 irreducible k-points) to 4 s (9 bands, 420 irreducible k-points) on 4 vCPUs (AMD EPYC), summing to 10 s.", "Together these used 47 vCPU-minutes."]}}